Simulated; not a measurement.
{"formula": "Er3Cu3Sb4", "space_group": "I-43d", "property": "effective masses", "method": {"name": "r²SCAN without spin–orbit coupling or phonons, as the bare bands' conductivity masses, averaged over each edge's carriers at 300 K", "program": "Our DFT code and BoltzTraP2 26.3.1", "known_error": "We have no test with 4f electrons in the core, and in our tests against HSE06 with spin–orbit coupling, r²SCAN's mean masses were 8% off for the electrons of 12 semiconductors and 13% off for the holes of nine, which were mostly too light."}, "notes": ["The distance to the next band is the least at one k-point, among the states within 0.1 eV of the edge.", "Spin–orbit coupling on its heavy atoms can change the masses markedly.", "Real 4f levels, which are left out, can lie within the gap, and then take the place of a band edge.", "Spin–orbit coupling splits a degenerate valence top, and in our tests on nine cubic crystals made the holes' density-of-states mass 1.8 times lighter.", "Coordinates of k are in the reciprocal axes of the conventional cell.", "The remaining notes are on the crystal's structure and ground state.", "Er is calculated as trivalent, with its 4f electrons held in the core, so their moment and levels are left out. Its PAW file is pslibrary's, regenerated with an added f projector that was set by agreement with VASP.", "With spin–orbit coupling a gap in r²SCAN is usually too narrow, so it needn't be nearer the real one than the gap without.", "The ground state's values with spin–orbit coupling are our DFT code's without it, plus the changes that VASP finds in r²SCAN, since our DFT code can't add it with our PAW files that hold 4f electrons in the core."], "caution": "The crystal's structure or ground state is in some doubt; see the notes after the results.", "structure": {"cell": {"a": 9.489}, "sites": [["Er", "12a", 0.375, 0, 0.25], ["Cu", "12b", 0.875, 0, 0.25], ["Sb", "16c", 0.0788, 0.0788, 0.0788]], "relaxed_in": "r²SCAN", "starting_structure": "a calculated one from the Materials Project"}, "values": {"electron_mass_mₑ": 0.27, "electron_density_of_states_mass_mₑ": 0.41, "effective_density_of_conduction_states_at_300_K_per_cm3": 6.7e+18, "conduction_bottom_at": "Γ", "distance_to_the_next_conduction_band_eV": 0.0, "hole_mass_mₑ": 0.89, "hole_density_of_states_mass_mₑ": 4.0, "effective_density_of_valence_states_at_300_K_per_cm3": 2e+20, "valence_top_at": "near k = (0.23, 0.02, 0)", "distance_to_the_next_valence_band_eV": 0.0}, "ground_state": {"method": "r²SCAN", "program": "our DFT code", "energy_above_hull_meV_per_atom": 0, "magnetic_order_without_4f_moments": "none"}, "notes_on_the_results": {"notes": ["Two bands meet at the conduction bottom, to within 5 meV.", "Two bands meet at the valence top, to within 5 meV.", "The remaining notes are on the crystal's structure and ground state.", "The ground state's band edges weren't searched for again with spin–orbit coupling, so its gap with that may be too wide.", "Without spin–orbit coupling, a narrow gap in r²SCAN of a compound of Sb, Te, Hg or Tl can be too wide as well as too narrow."]}, "run_times": {"this_property": ["Our DFT code, r²SCAN single point with band energies, 2 runs (20 atoms, 4×4×4 k-mesh): 18 s (bands at 1 k-point) and 37 s (bands at 10 k-points) on 4 vCPUs (AMD EPYC).", "Our DFT code, r²SCAN single point with band energies, 5 runs (20 atoms, 4×4×4 k-mesh): from 28 s (bands at 58 k-points) to 2.5 min (bands at 320 k-points) on 16 vCPUs (AMD EPYC), summing to 6.7 min.", "BoltzTraP2, band interpolation and Boltzmann transport (20 atoms, 5 bands, 262 irreducible k-points): 4 s on 4 vCPUs (Intel Xeon).", "Together these used 1.8 vCPU-hours."]}}